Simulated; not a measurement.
{"formula": "Rb2Bi2NpS6", "space_group": "C2/m", "property": "magnetic ground state among collinear orders", "method": {"name": "r²SCAN+rVV10", "program": "dft", "known_error": "On compounds of Ce, Yb and the actinides in our tests, it told rightly whether a magnet has a net moment or is an antiferromagnet in 29 of 41, and gave moments to 30 of 43 that have no magnetic order."}, "notes": ["The moments are spins alone, and a site's is that within a sphere whose radius is about 0.4 of its atom's shortest bond.", "A label such as S1 counts that element's sites, in the structure's order.", "The values with spin–orbit coupling rest on a further run, with no atom moved and the spins started along c. All the others leave it out. A small change in an actinide's spin doesn't show that the coupling matters little.", "A partly filled 5f shell has several states in r²SCAN, and a calculation can end in one that is up to 0.1 eV per atom above the lowest, with another gap and another ranking of the magnetic orders.", "The moments on neptunium are the spins alone, without the orbital moment, which opposes the spin and is usually as large or larger. The real moments on neptunium, and their order, may be quite different, or they may vanish.", "The fillings of the 5f orbitals in these states weren't compared, so some of the difference between them may not be a coupling of the spins.", "r²SCAN puts the filled 5f levels of neptunium too high and the empty ones too low, so the real gap may be much wider than r²SCAN's.", "With spin–orbit coupling a gap in r²SCAN+rVV10 is usually too narrow, so it needn't be nearer the real one than the gap without."], "caution": "Some of these results are doubtful; see the notes after them.", "values": {"magnetic_order": "antiferromagnetic", "kind_of_order_is_decided_in_this_method": true, "net_moment_μB_per_formula_unit": 0.0, "site_moments_μB": {"Np": [2.94, -2.94], "S1": [0.04, -0.04], "S2": [0.03, -0.03]}, "with_spin_orbit": {"sizes_of_spin_moments_μB": {"Np": 2.79}}, "without_it_on_the_same_k_points": {"sizes_of_spin_moments_μB": {"Np": 2.94}}, "list_of_orders": [{"order": "the ground state's order (spins opposed in 2/3 of the Np–Np pairs at 7.02 Å and none at 8.16 Å)", "energy_meV_per_magnetic_atom": -178}, {"order": "spins opposed in 2/3 of the Np–Np pairs at 7.02 Å and all at 8.16 Å", "energy_meV_per_magnetic_atom": -178}, {"order": "parallel spins", "energy_meV_per_magnetic_atom": 0}, {"order": "spins opposed in none of the Np–Np pairs at 7.02 Å and all at 8.16 Å", "energy_meV_per_magnetic_atom": 0.0}]}, "structure": {"cell": {"a": 7.05, "b": 12.177, "c": 8.133, "beta": 107.47}, "sites": [["Rb", "4g", 0, 0.1713, 0], ["Bi", "4h", 0, 0.3326, 0.5], ["Np", "2c", 0, 0, 0.5], ["S", "4i", 0.2505, 0, 0.3059], ["S", "8j", 0.2274, 0.1611, 0.6943]], "relaxed_in": "r²SCAN+rVV10", "starting_structure": "a calculated one from the Alexandria database"}, "ground_state": {"method": "r²SCAN+rVV10", "program": "dft", "energy_above_hull_meV_per_atom": 0}, "notes_on_the_results": {"notes": ["By their coarse meshes of k-points, the list's energies can be several meV off.", "Spins are opposed in 2/3 of the Np–Np pairs at 7.04 Å and in none at 8.13 Å. The spins form alternating (110) layers, 5.9 Å apart. With its spins parallel, the net moment is 3.00 μB per formula unit, which counts the spin outside the spheres too.", "This is the lowest state found from seven collinear starts. The list's distances and energies, per Np, are from rougher runs with fewer k-points, on the structure relaxed from parallel spins. With the two compared states relaxed and with the full k-points, this state lies 181 meV per Np below parallel spins. The list leaves out further states, from −0.6 up."]}}